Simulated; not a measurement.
{"formula": "Ni2TiO4", "space_group": "Fd-3m", "property": "dielectric response", "method": {"name": "PBEsol+U (U = 6.2 eV on Ni) perturbation theory, at 0 K, in its magnetic order", "program": "dft", "known_error": "In our tests of PBEsol on magnetic insulators, nearly all with a U, the electronic permittivity was typically 17% above the measured one (17 crystals, whose mean errors ran from 5 to 40%), and the static one typically 15% off, mostly too high, and at worst by about 43% (19, many measured at room temperature)."}, "notes": ["The indices and the reflectance, at normal incidence, hold well below the gap and above the vibrations, and the polarisability is by Clausius and Mossotti's relation.", "Tensors have x along a and y in the plane of a and b, and a Born tensor is that of the atom at its site's listed position, with a row for each direction of the field.", "The listed frequencies are harmonic, at Γ and transverse, with each degenerate set given once. Stability away from Γ wasn't calculated.", "The remaining notes are on the crystal's structure and ground state.", "In our tests on oxides of divalent Mn or Ni, the gap in r²SCAN with a U was mostly too narrow, by up to 1.8 eV.", "r²SCAN+U can choose the wrong magnetic order, or give one to a crystal that really has none."], "structure": {"origin_choice": 2, "cell": {"a": 8.352}, "sites": [["Ni", "16c", 0, 0, 0], ["Ti", "8b", 0.375, 0.375, 0.375], ["O", "32e", 0.2477, 0.2477, 0.2477]], "relaxed_in": "r²SCAN+U (U = 2.4 eV on Ni and 1.4 eV on Ti)", "starting_structure": "a calculated one from the Alexandria database"}, "values": {"static_permittivity": 10.8, "electronic_permittivity": 5.16, "ionic_permittivity": 5.64, "refractive_index": 2.27, "principal_refractive_indices": [2.272, 2.272, 2.272], "birefringence": 0.0, "reflectance_below_the_gap": 0.151, "electronic_polarisability_Å3_per_formula_unit": 10.1, "static_permittivity_tensor": [[10.8, 0, 0], [0, 10.8, 0], [0, 0, 10.8]], "electronic_permittivity_tensor": [[5.16, 0, 0], [0, 5.16, 0], [0, 0, 5.16]], "born_charges_e": [{"site": "Ni", "mean": 2.27, "tensor": [[2.27, -0.26, -0.26], [-0.26, 2.27, -0.26], [-0.26, -0.26, 2.27]]}, {"site": "Ti", "mean": 4.13}, {"site": "O", "mean": -2.17, "tensor": [[-2.17, -0.76, -0.76], [-0.76, -2.17, -0.76], [-0.76, -0.76, -2.17]]}], "infrared_active_frequencies_cm-1": [192, 312, 364, 613], "permittivity_that_each_adds": [0.02, 1.51, 1.37, 2.75], "other_optical_frequencies_cm-1": [157, 210, 224, 285, 320, 320, 369, 448, 475, 627, 729, 759], "highest_polar_longitudinal_frequency_cm-1": 778}, "ground_state": {"method": "r²SCAN+U", "program": "dft", "energy_above_hull_meV_per_atom": 3, "magnetic_order": "ferromagnetic"}, "notes_on_the_results": {"notes": ["Perturbation theory here doesn't take r²SCAN+U with spin, so the crystal was relaxed again in PBEsol+U, with a U of 6.2 eV on Ni. These results are for that crystal, and the structure that is given is the one from which it began. The new cell is 0.5% smaller, and its gap on the k-mesh is 2.68 eV.", "Of the 5.64 that the ions add to the mean permittivity, 2.75 comes from the vibration at 613 cm⁻¹ (kinetic energy 66% O and 34% Ti), 1.51 from that at 312 cm⁻¹ (64% Ni, 21% Ti and 15% O) and 1.37 from that at 364 cm⁻¹ (74% O and 24% Ni). The polar vibrations' mean frequency, weighted by what each adds and taken over inverse squares, is 412 cm⁻¹.", "The lowest optical vibration's kinetic energy is 88% Ni and 12% O, and the highest one's 100% O.", "The structure's symmetry forbids piezoelectricity."]}, "run_times": {"this_property": ["PBEsol+U single point, 2 runs (14 atoms, spin-polarised): 3 s (4×4×4 k-mesh) and 7 s (7×7×7 k-mesh) on 4 vCPUs (AMD EPYC).", "PBEsol+U relaxation (14 atoms, 4×4×4 k-mesh, spin-polarised, 4 steps): 9 s on 4 vCPUs (AMD EPYC).", "PBEsol+U single point with band energies, 2 runs (14 atoms, 7×7×7 k-mesh, spin-polarised): 7 s (bands at 2 k-points) and 10 s (bands at 33 k-points) on 4 vCPUs (AMD EPYC).", "PBEsol+U DFPT Γ-point phonons, permittivity and Born charges with their ground state (14 atoms, 4×4×4 k-mesh, 4×4×4 k-mesh for the field's response in a reduced basis, spin-polarised): 2.2 min on 16 vCPUs (AMD EPYC).", "Together these used 38 vCPU-minutes."]}}